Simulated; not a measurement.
{"formula": "Np2BrCl5", "space_group": "Pm", "property": "relaxed structure and formation energy", "method": {"name": "r²SCAN+U (U = 1 eV on Np)", "program": "dft", "known_error": "On 18 oxides and halides of Np and Pu in our tests, each left out of the fit of its elements' energies, it missed measured formation enthalpies by 0.04 eV per atom on average, but, partly against estimated enthalpies, it put some halides 0.05 to 0.27 too low."}, "notes": ["A learned potential took the relaxation's first steps, and DFT finished it. No distortion of lower symmetry was looked for, except any that an order of spins or orbitals brings, so the crystal may be unstable against one.", "The values with spin–orbit coupling rest on a further run, with no atom moved and the spins started along c. All the others leave it out.", "The hull is built from a list of measured and predicted phases of these elements, in the same method. Most of those were relaxed by a learned potential and then loosely by DFT, which in a few left the potential's cell as it was.", "The energies of the metals with a U, and of O₂, F₂ and Cl₂, each have a shift that is fitted to measured formation enthalpies.", "In our tests on halides, partly against estimated enthalpies, the method favoured trivalent Np too much, by up to 0.25 eV per atom, which bears on the energy above the hull.", "A label such as Np1 counts that element's sites, in the structure's order.", "The formation energy is relative to Np's fitted energy, solid Br₂ and Cl₂'s fitted energy.", "Our list of phases has no other structure of this formula, so none was compared.", "The moments on neptunium are the spins alone, without the orbital moment, which opposes the spin and is usually as large or larger. The real moments on neptunium, and their order, may be quite different, or they may vanish.", "Neptunium has no stable isotope, so this crystal is radioactive.", "The formation energy isn't corrected for spin–orbit coupling.", "In our tests on NpO₂ and PuO₂, the gap in r²SCAN+U was 0.9 to 1.4 eV too narrow (against the measured gaps in McCleskey et al., J. Appl. Phys. 113, 013515, 2013).", "With spin–orbit coupling a gap in r²SCAN+U is usually too narrow, so it needn't be nearer the real one than the gap without.", "r²SCAN+U can choose the wrong magnetic order, or give one to a crystal that really has none."], "caution": "Some of these results are doubtful; see the notes after them.", "structure": {"cell": {"a": 7.449, "b": 4.32, "c": 7.586, "beta": 118.64}, "sites": [["Np", "1a", 0, 0, 0], ["Np", "1b", 0.3364, 0.5, 0.6686], ["Br", "1a", 0.389, 0, 0.4125], ["Cl", "1a", 0.0613, 0, 0.6372], ["Cl", "1a", 0.5804, 0, 0.9404], ["Cl", "1b", 0.2729, 0.5, 0.0176], ["Cl", "1b", 0.7627, 0.5, 0.7358], ["Cl", "1b", 0.977, 0.5, 0.2502]], "relaxed_in": "r²SCAN+U (U = 1 eV on Np)", "before_relaxation": {"source": "a calculated one from the Open Quantum Materials Database", "space_group": "Pm", "cell": {"a": 7.393, "b": 4.295, "c": 7.511, "beta": 118.98}, "sites": [["Np", "1a", 0, 0, 0], ["Np", "1b", 0.3368, 0.5, 0.6718], ["Br", "1a", 0.3894, 0, 0.4165], ["Cl", "1a", 0.0613, 0, 0.6382], ["Cl", "1a", 0.5816, 0, 0.9442], ["Cl", "1b", 0.2732, 0.5, 0.0211], ["Cl", "1b", 0.7616, 0.5, 0.7349], ["Cl", "1b", 0.9772, 0.5, 0.2499]]}}, "values": {"formation_energy_eV_per_atom": -2.377, "energy_above_hull_meV_per_atom": 3, "band_gap_eV": 2.61, "gap_is_direct": false, "least_direct_gap_eV": 2.68, "density_g_per_cm3": 5.67, "volume_Å3_per_atom": 26.78, "magnetic_order": "ferromagnetic", "kind_of_order_is_decided_in_this_method": true, "net_moment_μB_per_formula_unit": 8.0, "band_gap_with_spin_orbit_eV": 2.44, "dimensions_of_bonding": 3, "is_polar": true, "nearest_neighbours_Å": {"Np–Cl": 2.9, "Np–Br": 3.05}, "neighbours": {"Np1": "8 Cl at 2.90 to 3.00 Å and 1 Br at 3.08 Å [NpCl₈Br tricapped trigonal prism]", "Np2": "7 Cl at 2.90 to 3.02 Å and 2 Br at 3.05 Å [NpCl₇Br₂ tricapped trigonal prism]", "Br": "3 Np (2 at 3.05 and 1 at 3.08 Å)", "Cl1, Cl2, Cl3 and Cl4": "3 Np at 2.90 to 3.00 Å", "Cl5": "3 Np (2 at 2.93 and 1 at 3.02 Å)"}, "lowest_mixture_of_other_formulas": [{"formula": "NpCl3", "space_group": "P6_3/m", "share_of_atoms": 0.833, "formation_energy_eV_per_atom": -2.461, "structure_is_from": "the Materials Project"}, {"formula": "NpBr3", "space_group": "P6_3/m", "share_of_atoms": 0.167, "formation_energy_eV_per_atom": -1.975, "structure_is_from": "the Materials Project"}], "energy_above_that_mixture_meV_per_atom": 3}, "notes_on_the_results": {"notes": ["Through its 1 Br and 8 Cl, Np1 shares faces with 2 Np, and edges with 6 Np. Through its 2 Br and 7 Cl, Np2 shares faces with 2 Np, and edges with 6 Np.", "An order of the f orbitals shifts atoms by up to 0.02 Å, which is averaged out in the structure that is given. Before that averaging, Np1 has 8 Cl at 2.89 to 3.00 Å; Np2 has 7 Cl at 2.89 to 3.02 Å.", "Occupations of the f shells' natural orbitals, out of 1 for each spin, with U = 1 eV on Np: Np1, majority 1.00 × 2, 0.99 × 2, 0.03 × 3 and minority 0.02 × 5, 0.01 × 2; Np2, majority 1.00 × 2, 0.99 × 2, 0.03 × 3 and minority 0.02 × 5, 0.01 × 2. These 5f orbitals are found without spin–orbit coupling, which would mix them, so the real states are combinations of them.", "The electrons with a U may settle in several states, and this is the lowest that a search found in this cell. The orbitals with a U have less symmetry than the starting structure, and the atoms were free to follow.", "The band gap is indirect, from a point near k = (0.29, 0.01, −0.62) to Γ. Both edges of the gap belong to the majority spin. The least direct gap within one spin lies at a point near k = (0.27, 0.01, −0.57). Here k is in the reciprocal axes of the conventional cell."]}, "run_times": {"relaxation_and_ground_state": ["The learned potential PET-OMat, first guess at the structure, which DFT may not use (8 atoms): 6 s on 4 vCPUs (AMD EPYC).", "r²SCAN+U single point, 19 runs (spin-polarised): from 31 s (8 atoms, 36 k-points, light settings) to 2.0 min (8 atoms, 48 k-points) on 4 vCPUs, summing to 17 min.", "r²SCAN+U single point, 8 runs (16 atoms, 24 k-points, spin-polarised, light settings): 15 to 32 s each on 16 vCPUs (Intel Xeon), summing to 3.0 min.", "r²SCAN+U search for the lowest filling of the orbitals, 3 runs (8 atoms, 12 k-points, spin-polarised, light settings): 26 s to 1.8 min each on 4 vCPUs (Intel Xeon), summing to 3.3 min.", "r²SCAN+U relaxation, 6 runs (spin-polarised): from 1.7 min (8 atoms, 48 k-points, 2 steps) to 9.2 min (8 atoms, 200 k-points, 6 steps) on 16 vCPUs (Intel Xeon), summing to 26 min.", "r²SCAN+U single point with band energies, 3 runs (8 atoms, 200 k-points, spin-polarised): from 59 s (bands at 17 k-points) to 2.2 min (bands at 183 k-points) on 16 vCPUs (Intel Xeon), summing to 4.8 min.", "r²SCAN+U single point with band energies (8 atoms, 36 k-points, bands at 17 k-points, spin-polarised): 76 s on 4 vCPUs (Intel Xeon).", "r²SCAN+U+SOC single point with band energies, 2 runs (8 atoms, 36 k-points): 83 s (bands at 17 k-points) and 11 min (with a search for the band edges over many further k-points) on 16 vCPUs (Intel Xeon).", "Together these used 14 vCPU-hours."]}}